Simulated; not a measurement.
{"formula": "Mo2TeSe2S", "space_group": "P3m1", "property": "Seebeck coefficient against doping and temperature", "of": {"carriers": "electrons"}, "method": {"name": "Boltzmann equation at a constant relaxation time, on r²SCAN's bands with spin–orbit coupling and without rVV10", "program": "The DFT code and BoltzTraP2 26.3.1", "known_error": "In our tests on six undoped semimetals at 300 K, it had the wrong sign in four, and missed the measured coefficients by 9 to 177 μV/K. In later tests with the DFT code on ScAs and WSi₂, whose bands overlap by over 1 eV, it had the right signs, and missed their small coefficients by up to 7 μV/K. In our tests on 18 doped crystals with gaps under 1 eV in r²SCAN, it missed 76 measured coefficients by 24 μV/K in the median, and nine in ten by under 100. Our checks add no k-points between the lines that a note describes, so a value can occasionally be off by several times what they show, above all where many bands cross near an edge, as in a supercell."}, "notes": ["Each mass is that of one parabolic band with as many electrons and the same conductivity or Seebeck coefficient. Those are of the electrons alone, and count the undoped crystal's own among them.", "While one sign of carrier conducts, the coefficient depends on how the relaxation time changes with energy, and not on its length. The second set of values has scattering in proportion to the density of states, which in doped crystals missed measurements by more, nearly always falling short, and sometimes had the wrong sign. Among undoped semimetals it had the measured sign in CoSi, NbP, NbAs, TaAs and ScAs, but on r²SCAN's bands not in Fe₂VAl.", "Doping only moves the Fermi level in the static crystal's bands, which is crude at 10²¹ per cm³. Phonon drag and polarons are left out, and whether the crystal can be so doped or so heated isn't calculated."], "caution": "Some of these results are doubtful; see the notes after them.", "structure": {"cell": {"a": 3.324, "c": 26.439}, "sites": [["Mo", "1a", 0, 0, 0], ["Mo", "1a", 0, 0, 0.4855], ["Mo", "1b", "1/3", "2/3", 0.2386], ["Mo", "1b", "1/3", "2/3", 0.7473], ["Te", "1a", 0, 0, 0.6761], ["Te", "1a", 0, 0, 0.8185], ["Se", "1a", 0, 0, 0.1761], ["Se", "1a", 0, 0, 0.301], ["Se", "1b", "1/3", "2/3", 0.423], ["Se", "1b", "1/3", "2/3", 0.548], ["S", "1b", "1/3", "2/3", 0.0571], ["S", "1b", "1/3", "2/3", 0.9429]], "relaxed_in": "r²SCAN+rVV10", "starting_structure": "a calculated one from the Alexandria database"}, "values": {"net_doping_per_cm3": [1e+18, 1e+19, 1e+20, 1e+21], "seebeck_coefficient_microvolt_per_K": {"300 K": [22, 17, -31, -8], "600 K": [11, 7, -24, -19], "900 K": [2, 0, -20, -35]}, "seebeck_coefficient_with_scattering_by_density_of_states_microvolt_per_K": {"300 K": [-60, -62, -57, 11], "600 K": [-65, -66, -63, 22], "900 K": [-65, -65, -60, 23]}, "seebeck_coefficient_by_axis_microvolt_per_K": {"a": {"300 K": [22, 17, -31, -8], "600 K": [11, 7, -24, -19], "900 K": [2, 0, -20, -33]}, "c": {"300 K": [null, null, null, null], "600 K": [null, null, null, null], "900 K": [null, null, null, null]}}, "conductivity_over_relaxation_time_1e18_per_ohm_m_s": {"300 K": [5.2, 5.2, 5.6, 21], "600 K": [7.3, 7.3, 7.6, 21], "900 K": [9.3, 9.3, 9.6, 20]}, "conductivity_over_relaxation_time_by_axis_1e18_per_ohm_m_s": {"a": {"300 K": [7.8, 7.7, 8.4, 32], "600 K": [11, 11, 11, 31], "900 K": [14, 14, 14, 29]}, "c": {"300 K": [null, null, null, null], "600 K": [null, null, null, null], "900 K": [null, null, null, null]}}, "undoped_seebeck_coefficient_microvolt_per_K": {"300 K": 22, "600 K": 11, "900 K": 2}, "undoped_seebeck_coefficient_with_scattering_by_density_of_states_microvolt_per_K": {"300 K": -60, "600 K": -65, "900 K": -65}, "undoped_seebeck_coefficient_by_axis_microvolt_per_K": {"a": {"300 K": 22, "600 K": 11, "900 K": 2}, "c": {"300 K": null, "600 K": null, "900 K": null}}, "undoped_conductivity_over_relaxation_time_1e18_per_ohm_m_s": {"300 K": 5.2, "600 K": 7.3, "900 K": 9.3}, "undoped_conductivity_over_relaxation_time_by_axis_1e18_per_ohm_m_s": {"a": {"300 K": 7.8, "600 K": 11, "900 K": 14}, "c": {"300 K": null, "600 K": null, "900 K": null}}, "undoped_carriers_of_each_sign_per_cm3": {"300 K": 6.5e+19, "600 K": 1.1e+20, "900 K": 1.6e+20}, "fermi_level_above_the_conduction_band_bottom_eV": {"300 K": [0.05, 0.05, 0.09, 0.53], "600 K": [0.07, 0.07, 0.11, 0.51], "900 K": [0.1, 0.1, 0.13, 0.48]}, "conductivity_mass_in_electron_masses": {"300 K": [0.63, 0.63, 0.66, 1.3], "600 K": [0.7, 0.7, 0.72, 1.4], "900 K": [0.79, 0.79, 0.81, 1.4]}, "seebeck_mass_in_electron_masses": {"300 K": [0.67, 0.66, 0.59, 0.28], "600 K": [0.56, 0.56, 0.53, 0.32], "900 K": [0.5, 0.5, 0.48, 0.4]}, "highest_power_factor_over_relaxation_time_1e10_W_per_m_K2_s": {"300 K": 1.2, "600 K": 2.3, "900 K": 3.1}, "doping_at_that_power_factor_per_cm3": {"300 K": 2e+20, "600 K": 3e+20, "900 K": 5e+20}, "seebeck_coefficient_at_that_power_factor_microvolt_per_K": {"300 K": -40, "600 K": -46, "900 K": -47}, "overlap_of_these_bands_eV": 0.05}, "ground_state": {"method": "r²SCAN+rVV10", "program": "dft", "energy_above_hull_meV_per_atom": 43, "magnetic_order": "none"}, "notes_on_the_results": {"notes": ["The undoped crystal's own electrons and holes change the coefficient by 10 μV/K or more up to 10²⁰ per cm³ at 300 K, up to 10²⁰ at 600 K and up to 10²⁰ at 900 K, and the second set's often at heavier doping and lower temperature too. Those values, of which some even have their sign reversed, hang on the overlap, and on giving electrons and holes the same relaxation time. r²SCAN can close a real gap. HSE06 gives these bands no gap.", "The bands have an overlap of 0.05 eV, against an overlap of 0.08 eV without spin–orbit coupling. A narrow gap or an overlap can change much with the method, and these results with it.", "The sums count the calculated bands' states within 1.2 eV of the band edges, with BoltzTraP2's limit on the Fermi function's argument (fd._FD_XMAX) set to 60. For the second set, our script finds the mean squared velocity at each energy in bins of 0.005 meV, on up to eight randomly shifted k-meshes.", "BoltzTraP2 interpolated the bands from 934 k-points that symmetry leaves distinct, and misses further points near the edges by about 2 meV. The crystal's lattice planes lie up to 26.4 Å apart, so each k-point near a band edge was put on a line of 16 across the zone, at right angles to those planes. As a check, the sums were repeated with lines of half as many, and with a Fourier series that is smoother from one line to the next, and on a coarser mesh of the interpolated bands, each time with other random shifts. That changes the given tables of Seebeck coefficients and conductivities by 3% or less, with a coefficient's size taken as at least 86 μV/K and at most 500. Any that it changes by over 5%, or doesn't give, is null, as is an axis's coefficient wherever its conductivity is. So is any mass or power factor that rests on one, or itself changes by over 10%, or whose best doping isn't settled.", "If the real crystal has a gap, even HSE06 may leave it too narrow or closed, since the structure was relaxed without one, which can move the bonds that set it.", "The undoped values hang on the overlap, and the coefficient above all on the assumption that electrons and holes have the same relaxation time. At 300, 600 and 900 K the two sets disagree even in its sign, so the bands alone don't settle it.", "The values without an axis are for grains of all orientations side by side. It can conduct under 5% as well along c as it does at best, so the coefficient there is of little use, and a few carriers of the other sign can set it.", "The highest power factor is sought among the dopings of 10¹⁷ to 10²¹ per cm³ that give the coefficient the carriers' own sign, and leave the Fermi level within 0.5 eV of the overlap. At 300, 600 and 900 K its coefficient is under 100 μV/K in size, so the carriers' own conduction of heat would leave a poor thermoelectric.", "The remaining notes are on the crystal's structure and ground state.", "The crystal's relaxation moved far from the starting structure.", "The ground state's bands, in r²SCAN+rVV10, touch or overlap only slightly, and that functional can close a real gap."]}, "run_times": {"this_property": ["r²SCAN single point, 3 runs (12 atoms): from 6 s (49 k-points) to 18 s (441 k-points) on 4 vCPUs (AMD EPYC), summing to 38 s.", "r²SCAN single point with band energies, 2 runs (12 atoms, 225 k-points): 10 s (bands at 102 k-points) and 36 s (bands at 387 k-points) on 16 vCPUs (AMD EPYC).", "r²SCAN single point with band energies, 2 runs (12 atoms, 225 k-points): 16 s (bands at 11 k-points) and 26 s (bands at 39 k-points) on 4 vCPUs (AMD EPYC).", "r²SCAN+SOC single point with band energies, 3 runs (12 atoms, 294 k-points): from 24 s (bands at 27 k-points) to 2.0 min (bands at 76 k-points) on 16 vCPUs, summing to 3.1 min.", "r²SCAN+SOC single point with band energies, 4 runs (12 atoms, 294 k-points): from 2.1 min (bands at 197 k-points) to 4.1 min (bands at 198 k-points) on 16 vCPUs (Intel Xeon), summing to 13 min.", "BoltzTraP2, band interpolation and Boltzmann transport, 4 runs (12 atoms, 20 bands): from 32 s (474 irreducible k-points) to 3.7 min (934 irreducible k-points) on 4 vCPUs (AMD EPYC), summing to 10 min.", "Together these used 5.1 vCPU-hours."]}}